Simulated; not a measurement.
{"material": "amorphous SiO₂/largely crystalline HfO₂ with an oxide layer of 75% In and 25% Ho", "family": "dipole layers between amorphous silica and largely crystalline hafnia", "design": {"dopant": "Ho", "codopant": "In", "share": 75}, "added_cations_1e14_per_cm2": {"Ho": 1.81, "In": 5.44}, "method": "Learned potentials made this structure. NEP89 quenched the two films, and PET-MAD relaxed them, and then, with every mass set to 25 u, melted the middle of the stack at 5000 K, held it at 3200 K for 4.5 ps, cooled it to 1400 K in 9 ps and then to 100 K, and relaxed it. r²SCAN in our DFT code at 500 eV (PAW, Γ point, dipole correction) then relaxed it for up to 12 steps, towards 0.12 eV/Å. Atoms tagged 0 stayed where the potentials put them, and those tagged 2 moved as one body. The undoped stacks' and crystalline oxides' values were calculated beforehand in our DFT code, with the same PAW files. A threshold shift is the vacuum step of a blank, which is the same stack with a layer of HfO₂, less this stack's. The learned potential is poor for open 4f shells, so it melted Y in place of Ho, and only the DFT relaxation tells the two apart. There Ho is trivalent, with its 4f electrons held in the core, so their levels are left out of the gap.", "check_against_measurements": "This method missed its check: for six elements, differences between mean shifts were 0.32 V off, where 0.25 was allowed and predicting no change gives 0.44. That supports a large change's direction, and not its size. The other quantities are unchecked. No measured shift was compared for Ho. No measured shift was compared for In.", "limits": "There is no silicon channel, gate metal or fixed charge, and the layer was put at the interface by hand. The potentials have no explicit long-range electrostatics. PET-MAD's energies favour large dipoles more than r²SCAN's do, so it probably exaggerates differences between layers. The slab's free faces can set its gap. The melt's height is fixed by an assumed volume for each oxide, which the added thickness mostly repeats.", "note": "This is one small glass. Its step scatters from glass to glass by 0.6 to 1.2 V, depending on the layer, so only the mean of many is a prediction. A state's shares are as our DFT code divides it among the atoms, and another division would give other shares.", "caution": "Some of these results are doubtful; see the notes after them.", "zero_of_the_shifts": "The blank only adds HfO₂ to HfO₂, which should shift nothing, yet its vacuum step lies 0.26 ± 0.05 V from that of the stack with no layer, for an unknown cause. So the zero of these shifts is unsure by about that much, and those from the blank were mostly more negative than the measured ones. This layer's mean shift is negative from the blank and positive from the stack with no layer, so the calculation doesn't show which way it moves a threshold.", "threshold_shift_of_all_cells_V": {"mean": -0.193, "standard_error": 0.067, "cells": 126, "mean_from_the_stack_with_no_layer": 0.059}, "r2SCAN": {"vacuum_step_hafnia_less_silica_eV": -1.684, "slab_gap_eV": 3.048, "highest_filled_state_shares": {"O": 0.96, "Si": 0.0, "Hf": 0.04, "In": 0.0, "Ho": 0.0}, "lowest_empty_state_shares": {"O": 0.57, "Si": 0.04, "Hf": 0.05, "In": 0.32, "Ho": 0.01}, "threshold_shift_V": 0.593, "largest_force_left_eV_per_angstrom": 0.09, "dopants": {"Ho": {"effective_coordination_number": 5.79, "oxygen_bond_angstrom": 2.28, "share_of_its_oxygens_on_Si": 0.31, "share_of_its_oxygens_on_Hf": 0.62}, "In": {"effective_coordination_number": 4.59, "oxygen_bond_angstrom": 2.113, "share_of_its_oxygens_on_Si": 0.36, "share_of_its_oxygens_on_Hf": 0.6}}, "Si_O_Si_bridges": 41, "oxygens_on_one_Si": 13, "O_O_bonds": 0}, "structure_from_the_learned_potentials": {"cell_angstrom": [10.5, 10.5, 29.0], "elements": "O O O Si O O Si Si O O O O O O Si O O Si Si O O O Si O O Si Si Si Si O O O Si Si O O O O O O O O O Si O Si O O O O O O Si Si Si O Si O Si O Si O O Si O Si Si O O O O O O O Hf Hf O O O Hf O O O Hf O Hf Hf O O O O Hf O Hf O O Hf O Hf O Hf O O Hf O Hf O O O O O O Hf O O O O Hf Hf Hf O O O O O Hf O Hf O O O Hf Hf Hf O O Hf O Hf O O O O O In O In O O In O In O O In O O Ho O In O O O Ho", "tags": "01010100010011000111100111110000001010000111001100110011100000001111001121211112211112222111111121111222212212222111221122211112121121122122112111111111111111111111", "positions_angstrom": [[1.491, 1.993, 8.731], [2.46, 3.958, 10.4], [9.067, 2.102, 5.226], [3.354, 9.944, 13.401], [9.126, 8.83, 7.383], [2.074, 6.189, 11.929], [10.117, 4.784, 8.107], [3.852, 3.66, 6.394], [1.049, 8.034, 7.45], [5.152, 8.403, 10.058], [8.272, 7.332, 5.383], [5.706, 0.946, 7.952], [7.19, 1.926, 9.901], [0.411, 10.108, 8.91], [5.2, 6.271, 7.009], [8.322, 10.027, 5.188], [3.523, 3.583, 7.955], [0.599, 0.993, 9.692], [2.181, 4.57, 11.875], [3.112, 3.998, 13.04], [7.207, 4.814, 17.005], [2.605, 4.09, 5.482], [10.39, 8.672, 8.386], [1.158, 0.801, 11.196], [9.113, 5.933, 11.971], [8.503, 1.957, 10.887], [6.347, 9.316, 10.582], [9.65, 4.625, 11.282], [1.323, 4.971, 5.857], [8.034, 4.657, 5.579], [4.728, 7.453, 6.003], [4.507, 6.543, 8.456], [7.152, 0.854, 8.704], [3.943, 8.838, 6.299], [2.592, 7.834, 10.044], [4.949, 4.838, 6.305], [10.131, 4.731, 9.732], [9.481, 3.463, 7.403], [6.614, 1.457, 5.507], [8.233, 0.871, 7.484], [0.058, 4.29, 5.117], [7.271, 9.871, 9.388], [3.644, 0.846, 12.585], [3.919, 7.91, 9.117], [1.112, 4.947, 7.485], [1.286, 8.006, 5.837], [9.675, 1.739, 9.808], [3.845, 1.764, 9.998], [4.82, 10.1, 5.872], [6.773, 6.34, 7.27], [8.586, 3.45, 11.476], [9.979, 7.699, 9.564], [9.26, 3.594, 5.786], [5.319, 1.043, 6.362], [2.829, 2.837, 9.238], [3.122, 8.652, 12.45], [4.625, 1.376, 11.358], [9.29, 6.03, 7.468], [9.034, 8.709, 5.758], [0.013, 8.662, 5.109], [8.076, 6.075, 6.386], [2.578, 8.879, 5.449], [1.52, 6.485, 5.36], [8.101, 0.973, 5.862], [5.344, 7.053, 17.394], [2.053, 7.788, 11.58], [0.243, 3.793, 14.048], [0.614, 8.473, 11.996], [3.565, 8.89, 7.878], [4.25, 2.17, 5.966], [5.676, 0.099, 11.352], [8.603, 0.854, 12.061], [6.889, 5.394, 23.184], [1.574, 6.187, 17.651], [4.177, 5.631, 23.284], [4.017, 0.029, 19.146], [0.011, 0.841, 16.539], [4.797, 9.814, 17.331], [0.846, 5.112, 14.687], [4.294, 1.729, 23.324], [8.201, 0.28, 23.326], [1.963, 10.275, 14.212], [3.474, 4.181, 16.47], [1.753, 8.324, 18.066], [9.181, 3.634, 14.268], [6.959, 7.322, 22.498], [1.395, 3.587, 21.715], [5.256, 7.344, 23.717], [10.475, 3.512, 23.304], [4.668, 1.847, 18.125], [7.388, 1.931, 17.095], [3.251, 3.221, 18.38], [9.301, 9.819, 14.118], [1.839, 1.271, 15.752], [8.23, 1.413, 21.018], [2.583, 1.468, 19.605], [9.552, 9.102, 23.119], [6.689, 6.726, 19.599], [4.823, 6.691, 19.371], [9.308, 6.549, 18.694], [0.678, 0.974, 18.576], [8.018, 8.08, 23.891], [8.304, 6.204, 21.353], [9.167, 5.131, 22.878], [5.684, 1.978, 21.891], [4.609, 8.34, 15.985], [2.708, 2.138, 22.242], [4.888, 5.418, 21.469], [2.668, 8.064, 16.236], [2.323, 5.044, 22.721], [2.972, 0.02, 23.483], [8.476, 9.035, 21.409], [6.379, 3.9, 21.736], [3.58, 8.299, 19.106], [3.51, 9.93, 21.137], [2.038, 4.176, 19.823], [10.25, 6.791, 23.364], [4.167, 8.958, 22.954], [7.871, 5.203, 18.845], [4.616, 2.891, 13.89], [4.624, 3.679, 23.799], [5.485, 0.039, 23.444], [8.012, 3.318, 22.782], [5.82, 4.138, 14.855], [1.034, 7.215, 19.952], [0.427, 5.354, 19.082], [6.992, 3.59, 19.869], [9.379, 1.823, 22.661], [9.099, 0.343, 18.723], [0.2, 0.374, 23.271], [4.606, 4.87, 18.603], [7.56, 1.612, 19.104], [6.821, 0.138, 21.818], [5.219, 5.198, 16.513], [10.358, 8.696, 17.479], [2.87, 7.372, 23.18], [1.681, 0.242, 21.75], [3.818, 1.652, 15.309], [1.287, 6.849, 21.972], [5.792, 8.793, 21.551], [0.341, 1.848, 21.097], [0.101, 5.158, 21.268], [0.829, 8.818, 22.087], [6.152, 0.34, 19.72], [5.666, 0.901, 16.335], [7.082, 9.681, 15.733], [0.219, 0.055, 12.84], [0.527, 4.101, 12.257], [5.35, 2.614, 12.056], [2.347, 5.889, 15.725], [1.003, 2.384, 14.295], [9.194, 7.83, 11.372], [7.308, 8.661, 11.737], [6.418, 1.66, 14.462], [7.661, 3.249, 15.488], [0.933, 9.867, 19.773], [2.217, 10.385, 17.585], [7.192, 10.304, 13.532], [4.354, 6.435, 15.134], [9.098, 9.866, 16.264], [1.633, 2.531, 17.399], [9.51, 3.948, 18.812], [4.675, 9.557, 14.292], [9.53, 8.583, 19.577]]}, "structure_after_r2SCAN": {"cell_angstrom": [10.5, 10.5, 29.0], "elements": "O O O Si O O Si Si O O O O O O Si O O Si Si O O O Si O O Si Si Si Si O O O Si Si O O O O O O O O O Si O Si O O O O O O Si Si Si O Si O Si O Si O O Si O Si Si O O O O O O O Hf Hf O O O Hf O O O Hf O Hf Hf O O O O Hf O Hf O O Hf O Hf O Hf O O Hf O Hf O O O O O O Hf O O O O Hf Hf Hf O O O O O Hf O Hf O O O Hf Hf Hf O O Hf O Hf O O O O O In O In O O In O In O O In O O Ho O In O O O Ho", "tags": "01010100010011000111100111110000001010000111001100110011100000001111001121211112211112222111111121111222212212222111221122211112121121122122112111111111111111111111", "positions_angstrom": [[1.491, 1.993, 8.731], [2.453, 3.99, 10.349], [9.067, 2.102, 5.226], [3.356, 10.031, 13.273], [9.126, 8.83, 7.383], [2.039, 6.249, 11.884], [10.117, 4.784, 8.107], [3.852, 3.66, 6.394], [1.049, 8.034, 7.45], [5.134, 8.416, 10.057], [8.272, 7.332, 5.383], [5.706, 0.946, 7.952], [7.183, 1.957, 9.865], [0.393, 10.121, 8.892], [5.2, 6.271, 7.009], [8.322, 10.027, 5.188], [3.523, 3.583, 7.955], [0.585, 1.004, 9.674], [2.151, 4.636, 11.798], [3.081, 4.089, 12.972], [7.201, 4.949, 16.815], [2.605, 4.09, 5.482], [10.39, 8.672, 8.386], [1.156, 0.813, 11.166], [9.095, 5.996, 11.944], [8.491, 2.019, 10.846], [6.325, 9.337, 10.571], [9.618, 4.689, 11.25], [1.323, 4.971, 5.857], [8.034, 4.657, 5.579], [4.728, 7.453, 6.003], [4.507, 6.543, 8.456], [7.152, 0.854, 8.704], [3.943, 8.838, 6.299], [2.567, 7.847, 9.997], [4.949, 4.838, 6.305], [10.137, 4.766, 9.719], [9.481, 3.463, 7.403], [6.614, 1.457, 5.507], [8.233, 0.871, 7.484], [0.058, 4.29, 5.117], [7.274, 9.877, 9.388], [3.629, 0.947, 12.482], [3.914, 7.91, 9.109], [1.112, 4.947, 7.485], [1.286, 8.006, 5.837], [9.675, 1.777, 9.791], [3.841, 1.767, 9.914], [4.82, 10.1, 5.872], [6.773, 6.34, 7.27], [8.542, 3.523, 11.407], [9.974, 7.718, 9.579], [9.26, 3.594, 5.786], [5.319, 1.043, 6.362], [2.814, 2.847, 9.214], [3.122, 8.722, 12.351], [4.633, 1.436, 11.27], [9.29, 6.03, 7.468], [9.034, 8.709, 5.758], [0.013, 8.662, 5.109], [8.076, 6.075, 6.386], [2.578, 8.879, 5.449], [1.52, 6.485, 5.36], [8.101, 0.973, 5.862], [5.366, 7.176, 17.205], [2.025, 7.847, 11.529], [0.24, 3.824, 13.932], [0.604, 8.532, 11.982], [3.565, 8.89, 7.878], [4.25, 2.17, 5.966], [5.672, 0.151, 11.306], [8.575, 0.928, 12.026], [6.833, 5.546, 22.943], [1.566, 6.33, 17.405], [4.121, 5.783, 23.043], [3.971, 0.174, 18.941], [-0.031, 0.982, 16.38], [4.741, 9.942, 17.142], [0.843, 5.123, 14.606], [4.238, 1.88, 23.082], [8.145, 0.431, 23.085], [1.983, 10.332, 14.114], [3.474, 4.308, 16.245], [1.754, 8.457, 17.823], [9.173, 3.704, 14.115], [6.903, 7.473, 22.257], [1.339, 3.739, 21.474], [5.2, 7.496, 23.476], [10.419, 3.663, 23.062], [4.657, 1.999, 17.938], [7.372, 2.037, 16.888], [3.228, 3.373, 18.163], [9.251, 9.882, 14.038], [1.838, 1.342, 15.624], [8.183, 1.571, 20.78], [2.549, 1.62, 19.387], [9.496, 9.253, 22.878], [6.65, 6.869, 19.4], [4.793, 6.832, 19.169], [9.292, 6.714, 18.489], [0.615, 1.153, 18.397], [7.962, 8.231, 23.65], [8.248, 6.356, 21.112], [9.111, 5.283, 22.637], [5.628, 2.13, 21.65], [4.686, 8.466, 15.802], [2.652, 2.289, 22.001], [4.832, 5.57, 21.228], [2.721, 8.202, 16.033], [2.267, 5.195, 22.48], [2.916, 0.172, 23.242], [8.42, 9.186, 21.168], [6.323, 4.051, 21.495], [3.552, 8.439, 18.91], [3.457, 10.09, 20.906], [1.998, 4.322, 19.586], [10.194, 6.943, 23.123], [4.111, 9.11, 22.712], [7.858, 5.37, 18.651], [4.607, 2.989, 13.747], [4.568, 3.83, 23.557], [5.429, 0.19, 23.203], [7.956, 3.47, 22.541], [5.821, 4.253, 14.665], [1.028, 7.367, 19.708], [0.408, 5.51, 18.832], [6.961, 3.741, 19.643], [9.323, 1.975, 22.419], [9.034, 0.458, 18.516], [0.144, 0.525, 23.03], [4.571, 5.012, 18.395], [7.491, 1.76, 18.894], [6.765, 0.29, 21.577], [5.215, 5.331, 16.312], [10.349, 8.823, 17.287], [2.814, 7.523, 22.938], [1.625, 0.393, 21.509], [3.794, 1.765, 15.163], [1.231, 7.0, 21.731], [5.736, 8.944, 21.309], [0.285, 2.001, 20.834], [0.049, 5.316, 21.018], [0.773, 8.969, 21.846], [6.109, 0.473, 19.498], [5.63, 1.022, 16.165], [7.018, 9.738, 15.61], [0.198, 0.16, 12.823], [0.509, 4.157, 12.174], [5.334, 2.713, 11.914], [2.373, 6.037, 15.488], [0.957, 2.381, 14.101], [9.184, 7.905, 11.386], [7.277, 8.703, 11.736], [6.398, 1.747, 14.295], [7.636, 3.366, 15.308], [0.893, 10.032, 19.556], [2.19, 10.536, 17.39], [7.157, 10.366, 13.441], [4.392, 6.577, 14.923], [9.037, 10.007, 16.164], [1.614, 2.672, 17.19], [9.493, 4.1, 18.592], [4.718, 9.678, 14.106], [9.551, 8.728, 19.385]]}, "notes_on_the_results": {"known_limit": "Where our DFT code holds a lanthanide's 4f shell in the core, it uses pslibrary's PAW files with an added f projector. That projector was set by agreement with VASP, so a repeat in VASP isn't wholly independent. "}, "run_times": ["melt and quench of 2 cells with the learned potential PET-MAD, 64 runs (164 atoms): 1,989 to 6,169 s each on 4 vCPUs (AMD EPYC, Intel Xeon).", "r²SCAN relaxation in our DFT code, 128 runs (164 atoms): 141 to 1,187 s each on 16 vCPUs (AMD EPYC, Intel Xeon).", "HSE06 single point in our DFT code, 4 runs (164 atoms): 423 to 1,317 s each on 16 vCPUs (AMD EPYC, Intel Xeon)."]}